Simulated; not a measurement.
{"formula": "K4OsO4", "space_group": "C2/m", "property": "altermagnetism and spin splitting", "method": {"name": "r²SCAN", "program": "dft", "known_error": "Its classing of a given order agreed with a second analysis for all 137 antiferromagnets in our tests, so it is as sure as the calculated order and structure."}, "notes": ["These values belong to the calculated collinear order, which may well not be the real one, and another order would have others.", "In the calculated order, spins are opposed in half of the Os–Os pairs at 5.58 Å and in all at 6.15 Å. The real crystal's pattern can be another.", "The values leave out spin–orbit coupling.", "The remaining notes are on the crystal's structure and ground state.", "The magnetic orders were compared without spin–orbit coupling, which is strong on Os, and can change which is lowest.", "r²SCAN can choose the wrong magnetic order, or give one to a crystal that really has none."], "caution": "The crystal's structure or ground state is in some doubt; see the notes after the results.", "values": {"is_altermagnet": false, "largest_spin_moment_within_a_sphere_μB": 0.81}, "structure": {"cell": {"a": 9.222, "b": 6.278, "c": 6.153, "beta": 106.29}, "sites": [["K", "4i", 0.1922, 0, 0.5836], ["K", "4i", 0.3774, 0, 0.1359], ["Os", "2a", 0, 0, 0], ["O", "8j", 0.1077, 0.2128, 0.199]], "relaxed_in": "r²SCAN", "starting_structure": "a calculated one, made by putting other elements into a structure from the Materials Project or the Crystallography Open Database and relaxing it with the learned potential PET-OMat"}, "ground_state": {"method": "r²SCAN", "program": "dft", "energy_above_hull_meV_per_atom": 11, "magnetic_order": "antiferromagnetic"}, "notes_on_the_results": {"notes": ["It isn't an altermagnet, since a translation takes one spin's atoms to the other's, which makes the two spins' bands the same at every k-point. None of the orders that were searched is one.", "The remaining notes are on the crystal's structure and ground state.", "The crystal lies 11 meV per atom above another structure of this formula, one built by analogy with a form of Rb₄OsO₄, in space group I4/m.", "Without a U, the gap in r²SCAN of a compound with moments on an open d shell can be several times too narrow."]}}